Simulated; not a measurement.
{"formula": "ZnTiN2", "space_group": "Pna2_1", "property": "dielectric response", "method": {"name": "r²SCAN perturbation theory, at 0 K", "program": "dft", "known_error": "In our tests against measurements, in r²SCAN, electronic permittivities over 5, in transition metals' compounds, were typically 16% too high (12 crystals), and static ones under 20 in those compounds were 13% off (10, mostly measured at room temperature)."}, "notes": ["The indices and the reflectance, at normal incidence, hold well below the gap and above the vibrations, and the polarisability is by Clausius and Mossotti's relation. A single permittivity is a mean over directions, and the single index and the reflectance follow from the mean electronic permittivity. The principal indices are listed lowest first, and the birefringence is their spread.", "Tensors have x along a and y in the plane of a and b, and a Born tensor is that of the atom at its site's listed position, with a row for each direction of the field. An element's sites are numbered in the structure's order.", "The listed frequencies are harmonic, at Γ and transverse, with each degenerate set given once. Stability away from Γ wasn't calculated.", "The static permittivity is for a cell that keeps its shape, so it leaves out any part from a piezoelectric strain.", "The remaining notes are on the crystal's structure and ground state.", "The gap in r²SCAN is typically 20 to 30% too narrow, by our tests."], "caution": "Some of these results are doubtful; see the notes after them.", "structure": {"cell": {"a": 5.653, "b": 6.525, "c": 5.189}, "sites": [["Zn", "4a", 0.0867, 0.124, 0], ["Ti", "4a", 0.0835, 0.6258, 0.0008], ["N", "4a", 0.0709, 0.6147, 0.6301], ["N", "4a", 0.0896, 0.1349, 0.6058]], "relaxed_in": "r²SCAN", "starting_structure": "a calculated one from the Materials Project"}, "values": {"static_permittivity": 14.7, "electronic_permittivity": 7.25, "ionic_permittivity": 7.49, "refractive_index": 2.69, "principal_refractive_indices": [2.65, 2.685, 2.742], "birefringence": 0.092, "reflectance_below_the_gap": 0.21, "electronic_polarisability_Å3_per_formula_unit": 7.72, "static_permittivity_tensor": [[14.2, 0, 0], [0, 13.4, 0], [0, 0, 16.6]], "electronic_permittivity_tensor": [[7.21, 0, 0], [0, 7.02, 0], [0, 0, 7.52]], "born_charges_e": [{"site": "Zn", "mean": 2.1, "tensor": [[1.95, 0.2, 0], [-0.04, 2.17, -0.12], [0.11, 0.1, 2.18]]}, {"site": "Ti", "mean": 4.13, "tensor": [[4.23, -0.4, 0.06], [0.35, 3.77, 0.45], [-0.32, -0.4, 4.38]]}, {"site": "N1", "mean": -3.09, "tensor": [[-2.0, -0.46, -0.29], [-0.73, -3.0, -0.69], [-0.44, -0.77, -4.26]]}, {"site": "N2", "mean": -3.14, "tensor": [[-4.17, 0.91, 0.18], [0.97, -2.95, 0.35], [0.12, 0.35, -2.3]]}], "infrared_active_frequencies_cm-1": [124, 125, 154, 157, 158, 171, 193, 204, 206, 229, 269, 323, 326, 332, 339, 437, 445, 451, 462, 475, 510, 546, 559, 579, 582, 599, 605, 609, 609, 619, 637, 754, 770], "permittivity_that_each_adds": [0.01, 0.0, 0.04, 0.01, 0.01, 0.0, 0.0, 0.32, 0.35, 0.31, 0.01, 0.17, 0.12, 0.0, 0.01, 0.02, 0.83, 0.1, 0.1, 0.26, 0.0, 0.03, 0.77, 0.06, 0.77, 0.15, 1.48, 0.02, 1.3, 0.14, 0.06, 0.07, 0.0], "other_optical_frequencies_cm-1": [129, 136, 174, 201, 275, 351, 431, 477, 552, 590, 641, 759], "highest_polar_longitudinal_frequency_cm-1": 821}, "ground_state": {"method": "r²SCAN", "program": "dft", "energy_above_hull_meV_per_atom": 0, "magnetic_order": "none"}, "notes_on_the_results": {"notes": ["The k-mesh may be coarse for the vibrations. It wasn't refined further, since a small error in their forces would change the static permittivity by under 4%.", "Of the 7.49 that the ions add to the mean permittivity, 1.48 comes from the vibration at 605 cm⁻¹ (kinetic energy 79% N and 21% Ti), 1.30 from that at 609 cm⁻¹ (77% N and 23% Ti) and 0.83 from that at 445 cm⁻¹ (89% N). The lowest vibration that adds 0.1 or more is at 204 cm⁻¹ (51% Zn, 38% Ti and 11% N), and adds 0.32. The polar vibrations' mean frequency, weighted by what each adds and taken over inverse squares, is 407 cm⁻¹. That leaves out those under 204 cm⁻¹, which together add only 0.07.", "The lowest optical vibration's kinetic energy is 73% Zn, 15% Ti and 12% N, and the highest one's 99% N.", "The remaining notes are on the crystal's structure and ground state.", "Only estimates put some other structures of this formula higher, so one may still be lower. They rest partly on a stored DFT result in the DFT code's r²SCAN, and partly on a structure that a learned potential relaxed, and DFT didn't."]}, "run_times": {"this_property": ["r²SCAN DFPT Γ-point phonons, permittivity and Born charges with their ground state (16 atoms, 48 k-points, further k-points of its own for the field's response): 41 s on 16 vCPUs (AMD EPYC)."]}}